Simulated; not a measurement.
{"formula": "CsHgIrF6", "space_group": "P312", "property": "spin–orbit splittings at the band edges", "method": {"name": "r²SCAN with spin–orbit coupling", "program": "dft", "known_error": "In our tests on 11 semiconductors with no atom heavier than tellurium, r²SCAN's split-off energies were typically 5% under the measured ones (in Carrier and Wei, arXiv:cond-mat/0403409), while its gaps are usually too narrow, and its spin splittings have had only one test against measurement (Sakano et al., arXiv:1205.3005)."}, "notes": ["The bands, and so the gap, were made self-consistent with spin–orbit coupling, with no atom moved.", "Coordinates of k are in the reciprocal axes of the conventional cell.", "The remaining notes are on the crystal's structure and ground state.", "In our tests on compounds of Rh, Ir, Pd, Pt or Au with oxygen or a halogen, the gap in r²SCAN was typically 30 to 50% narrower than HSE06's, which may itself be too wide.", "With spin–orbit coupling a gap in r²SCAN is usually too narrow, so it needn't be nearer the real one than the gap without."], "caution": "Some of these results are doubtful; see the notes after them.", "structure": {"cell": {"a": 5.979, "c": 6.121}, "sites": [["Cs", "1a", 0, 0, 0], ["Hg", "1d", "1/3", "2/3", 0.5], ["Ir", "1f", "2/3", "1/3", 0.5], ["F", "6l", 0.3884, 0.0452, 0.6718]], "relaxed_in": "r²SCAN", "starting_structure": "a calculated one from the Alexandria database"}, "values": {"r²SCAN_gap_without_the_coupling_eV": 1.16, "r²SCAN_gap_with_the_coupling_eV": 0.76, "valence_top_at": "near k = (0.67, −0.33, 0.33)", "conduction_bottom_at": "near k = (0.02, 0, 0)", "valence_spin_splitting_meV": 170, "conduction_spin_splitting_meV": 9, "conduction_spin_splitting_coefficient_α_eV_Å": 0.19}, "ground_state": {"method": "r²SCAN", "program": "dft", "energy_above_hull_meV_per_atom": 55, "magnetic_order": "none"}, "notes_on_the_results": {"notes": ["r²SCAN's gap with the coupling, 0.76 eV, is well under HSE06's with spin–orbit coupling, 1.77, which can make the spin splittings many times too large.", "Without the coupling, the valence edge at L has three levels within 322 meV. With it, the second pair of levels there lies 661 meV lower than the first, and the third 859 meV lower. The closest fit to one threefold level has a split-off energy of 724 meV, with the reverse of the coupling's sign in p orbitals. That doesn't count as a value, since levels so far apart may be unrelated, and fit by chance.", "Without the coupling, the conduction edge isn't a threefold level that lies clear of the other bands, so it gets no split-off energy.", "Spins at the valence edge: the band's two branches lie 170 meV apart, with their spins along [0 0 1]. The edge is a valley away from the k-points at which time reversal makes them meet, so it has no linear coefficient. Of such points the band comes nearest to the edge at M, 91 meV lower, near which its branches part by 2αk, with α of 0.41 eV Å across [0 0 1] and next to nothing along it.", "Spins at the conduction edge: the band's two branches lie 9.4 meV apart. The edge lies 0.025 Å⁻¹ from Γ, where time reversal makes them meet, and 2.7 meV lower than the band there. Near Γ they part by 2αk, with a linear coefficient α of 0.19 eV Å across [0 0 1] and next to nothing along it. The spins point towards the point or away from it, in a radial pattern. Their component along any one axis makes up at most 50% of their squared length, with each direction of k weighted by its splitting squared. Rashba's pattern makes up 0% of the spins' squared length, with the same weights."]}, "run_times": {"this_property": ["r²SCAN+SOC single point with band energies (9 atoms, 4×4×4 k-mesh, with a search for the band edges over many further k-points): 20 s on 16 vCPUs (Intel Xeon)."]}}